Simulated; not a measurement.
{"film": "amorphous Si₄O₅N₂", "guest": "Sn", "method": "Plane-wave PAW DFT in our DFT code, at Γ, in fixed periodic cells with one added atom of the guest. Many starts were proposed by a learned potential, and r²SCAN found every structure here, with a cutoff of 330 eV, coarse grids and a held total spin. Energies are single points at those structures, with a free spin and the program's search for lower electronic states, in r²SCAN, r²SCAN+rVV10 and PBEsol at 570 eV, and in HSE06 and DD-PBE0 at 510 eV. (The cutoffs are smooth, and the program's warnings quote their upper ends, 10% higher.) Another method may prefer another site, spin or path than r²SCAN's. DD-PBE0 is PBE0 with 1/ε∞ of exact exchange, here 0.39. A full shell with a wide gap was tested for a magnetic state only in r²SCAN. There is no spin–orbit coupling, and no thermal or zero-point term. A cell's highest filled and lowest empty Kohn–Sham levels are given where they lie at the guest, shifted for its images, which can put them outside the gap.", "cells": "The film is modelled by 6 periodic cells, with no surface, which were chosen from 32 for a low energy, a wide gap and few dangling bonds. First learned NEP potentials quenched them from the melt at a median rate of about 4 K/ps and a chosen density, with springs against gas molecules, and the learned PET-MAD-S 1.6 annealed those. r²SCAN, in an earlier build of our DFT code, then aged each by keeping whichever of over 100 local disturbances lowered it, and r²SCAN+rVV10 relaxed it to zero stress. This record uses 2 of them.", "check_against_measurements": "We found no measured energy of solution or charge level to check these against. Ten ions' bonds in silica, two silicate glasses and As₂Se₃ were a mean of 3.7% from those in X-ray absorption, and mostly too long, which missed our mark of 3%. The measured ions have compensating charges nearby, which these lack, and six are in a glass of another composition.", "known_errors": "Cells scatter by a median 0.14 eV, and in 10 trials another seed's first search moved the stablest energy by a mean of 0.15 eV (each about 6% of a typical one), and at worst by 0.65 eV. In cells four times as large, 9 energies at charge +1 moved by a mean of 0.02 eV (about 1%), 16 at +2 by 0.10 eV (2%), and 10 at higher charges by 0.25 eV (5%), and at worst by 0.53 eV. About a tenth of charged sites have a potential that is centred away from the guest, and can be further off. VASP's r²SCAN, at the same structures, differed from 21 energies of solution by a mean of 0.04 eV (1.5%). A search twice as hard found a site over 0.1 eV lower for 16 of 81 charges, and ended that much higher for 3. Real films have rarer and deeper sites, and other defects, than a few small cells do, and their density may differ.", "film_alone": {"atoms_in_a_cell": {"N": 20, "O": 50, "Si": 40}, "density_g_per_cm3": 2.5, "r²SCAN_permittivity_at_Γ_as_a_median_of_three_cells": {"static": 4.71, "optical": 2.55}, "gap_at_Γ_eV": {"r²SCAN": 4.7, "r²SCAN+rVV10": 4.6, "PBEsol": 4.09, "HSE06": 5.65, "DD-PBE0": 7.7}}, "definitions": "An energy of solution is that of moving one atom from its own crystal (white (β) Sn, relaxed in each semilocal method on a dense mesh), or from the vacuum, to the lowest site found in a cell. Any electrons go to or from the middle of that method's gap. A real contact sets another Fermi level, and each eV higher adds the charge × 1 eV, so a negative energy needn't mean that the metal dissolves. A charge is the whole cell's, and needn't be the guest's oxidation state. Its images are corrected by Kumagai and Oba's scheme. Charges from 0 to +3 were tried. A learned potential relaxed over 100 starts in a cell, in its voids and its bonds, and at each charge r²SCAN relaxed the lowest few and some others. The guest replaces no atom, so a slow reaction with the film could end lower. A charge has values only if r²SCAN leaves no loose electron, hole or spin in the film in at least half of the cells, though the film's own bonds may take up or give a pair of electrons. A level under 0 or over the gap lies in a band. Two of the film's atoms count as bonded up to 0.33 Å over their covalent radii's sum, unless both are Si, Ge, B or P and they share two or more N, O or C neighbours. A bond is listed as broken or made only if their distance also changes by over 0.5 Å, and a metal's contacts with metals, Si or Ge aren't listed.", "stablest_charge_at_mid-gap": {"r²SCAN": "0", "r²SCAN+rVV10": "0", "PBEsol": "0", "HSE06": "0", "DD-PBE0": "0"}, "its_mean_energy_of_solution_eV": {"from_its_crystal": {"r²SCAN": 1.26, "r²SCAN+rVV10": 1.12, "PBEsol": 1.38}, "from_the_free_atom": {"r²SCAN": -1.87, "r²SCAN+rVV10": -2.27, "PBEsol": -2.19, "HSE06": -1.63, "DD-PBE0": -1.65}}, "references'_moments_μB": {"the_free_atom": 2.0}, "mean_charge_levels_over_the_valence_edge_eV": {"r²SCAN": {"+2/+1": 1.64, "+1/0": 2.09}, "r²SCAN+rVV10": {"+2/+1": 1.63, "+1/0": 2.12}, "PBEsol": {"+2/+1": 1.54, "+1/0": 1.68}, "HSE06": {"+2/+1": 2.34, "+1/0": 2.62}, "DD-PBE0": {"+2/+1": 3.44, "+1/0": 3.76}}, "methods_agree_on": {"the_stablest_charge": true, "the_sign_from_its_crystal": true, "the_sign_from_the_free_atom": true}, "by_charge": {"0": {"mean_from_its_crystal_eV": {"r²SCAN": 1.26, "r²SCAN+rVV10": 1.12, "PBEsol": 1.38}, "mean_from_the_free_atom_eV": {"r²SCAN": -1.87, "r²SCAN+rVV10": -2.27, "PBEsol": -2.19, "HSE06": -1.63, "DD-PBE0": -1.65}, "r²SCAN_lowest_sites": {"cell 1": {"from_its_crystal_eV": 1.4, "film's_bonds_changed": {"broken": {"Si–N": 1}}, "neighbours_Å": "N 2.10, Si 2.65", "guest's_Bader_charge_e": 0.96, "cell's_moment_μB": 0, "highest_filled_level": {"over_the_film's_valence_edge_eV": 1.44, "share_on_the_guest": 0.37}, "lowest_empty_level": {"over_the_film's_valence_edge_eV": 3.69, "share_on_the_guest": 0.62}, "atoms_within_3.6_Å_of_the_guest_xyz": "N -1.38 1.08 1.16; Si -2.31 -1.17 -0.59; O -0.55 -0.76 2.94; Si -1.45 0.55 2.78; O 2.14 -0.58 -2.39; Si -3.08 0.85 1.14; N -0.53 -0.11 -3.37; O -3.49 -0.07 -0.14; O 1.43 1.68 2.79; O -2.62 -2.42 0.44; O 0.41 -2.97 1.99"}, "cell 2": {"from_its_crystal_eV": 1.12, "film's_bonds_changed": {"broken": {"Si–N": 1}}, "neighbours_Å": "N 2.11, Si 2.57, Si 2.96", "guest's_Bader_charge_e": 0.9, "cell's_moment_μB": 0, "highest_filled_level": {"over_the_film's_valence_edge_eV": 0.4, "share_on_the_guest": 0.28}, "lowest_empty_level": {"over_the_film's_valence_edge_eV": 2.8, "share_on_the_guest": 0.55}, "atoms_within_3.6_Å_of_the_guest_xyz": "N -1.51 0.63 -1.34; Si 1.16 2.27 0.26; O 2.58 -0.48 0.64; Si -0.08 -2.67 1.26; O -2.82 -0.95 0.31; O 1.77 1.80 1.69; Si -2.70 -0.59 -1.27; O -1.25 -2.81 0.04; O 2.15 -1.80 -1.44; Si 2.75 0.55 1.90; Si -1.60 1.91 -2.46; O -1.00 -0.12 3.38"}}}, "+1": {"mean_from_its_crystal_eV": {"r²SCAN": 1.52, "r²SCAN+rVV10": 1.3, "PBEsol": 1.75}, "mean_from_the_free_atom_eV": {"r²SCAN": -1.61, "r²SCAN+rVV10": -2.09, "PBEsol": -1.82, "HSE06": -1.42, "DD-PBE0": -1.55}, "r²SCAN_lowest_sites": {"cell 1": {"from_its_crystal_eV": 1.97, "charge_correction_in_that_eV": 0.34, "film's_bonds_changed": "none", "neighbours_Å": "N 2.35", "guest's_Bader_charge_e": 0.79, "cell's_moment_μB": 1.0, "guest's_Hirshfeld_moment_μB": 0.74, "highest_filled_level": {"over_the_film's_valence_edge_eV": 2.11, "share_on_the_guest": 0.69}, "lowest_empty_level": {"over_the_film's_valence_edge_eV": 3.74, "share_on_the_guest": 0.62}, "atoms_within_3.6_Å_of_the_guest_xyz": "N -1.87 -1.05 0.95; O -0.62 0.42 2.56; N -0.60 -1.23 -2.57; O 1.71 2.25 0.98; Si -1.40 -1.00 2.65; O 2.11 -1.54 -1.86; N 3.25 0.58 -0.46; N -1.78 1.65 -2.62"}, "cell 2": {"from_its_crystal_eV": 1.07, "charge_correction_in_that_eV": 0.33, "film's_bonds_changed": {"broken": {"Si–N": 2, "Si–O": 1}, "made": {"Si–O": 2}}, "neighbours_Å": "N 2.15, N 2.23, O 2.53", "guest's_Bader_charge_e": 1.32, "cell's_moment_μB": 1.0, "lowest_empty_level": {"over_the_film's_valence_edge_eV": 2.67, "share_on_the_guest": 0.56}, "atoms_within_3.6_Å_of_the_guest_xyz": "N 2.01 0.62 -0.45; N -1.01 1.93 -0.48; O 0.95 1.56 1.74; Si 2.44 1.58 0.91; Si -2.13 2.27 0.76; Si -1.58 1.95 -2.06; Si 2.89 -0.46 -1.46; O -0.32 -0.81 -3.17; O -3.19 1.04 0.68; O -2.35 0.59 -2.48; Si -0.07 1.94 2.97"}}}, "+2": {"mean_from_its_crystal_eV": {"r²SCAN": 2.22, "r²SCAN+rVV10": 1.97, "PBEsol": 2.25}, "mean_from_the_free_atom_eV": {"r²SCAN": -0.9, "r²SCAN+rVV10": -1.42, "PBEsol": -1.32, "HSE06": -0.94, "DD-PBE0": -1.14}, "r²SCAN_lowest_sites": {"cell 1": {"from_its_crystal_eV": 1.94, "charge_correction_in_that_eV": 1.3, "film's_bonds_changed": {"broken": {"Si–N": 1}, "made": {"Si–O": 1}}, "neighbours_Å": "N 2.09, N 2.62", "guest's_Bader_charge_e": 1.38, "cell's_moment_μB": 0, "lowest_empty_level": {"over_the_film's_valence_edge_eV": 2.35, "share_on_the_guest": 0.6}, "atoms_within_3.6_Å_of_the_guest_xyz": "N -1.14 -1.38 1.09; N -0.30 -1.36 -2.23; O -0.44 0.40 2.79; N -1.43 1.45 -2.21; Si -1.10 -1.08 2.80; O 2.36 -1.64 -1.49; O 2.00 2.22 1.28; Si -1.00 -0.01 -3.11; O -2.93 1.66 -0.06; Si -2.30 -2.48 0.50; N 3.52 0.47 -0.14; Si 1.22 -2.31 -2.44"}, "cell 2": {"from_its_crystal_eV": 2.5, "charge_correction_in_that_eV": 1.24, "film's_bonds_changed": {"broken": {"Si–N": 2, "Si–O": 1}, "made": {"Si–O": 2}}, "neighbours_Å": "N 2.18, N 2.20, O 2.52", "guest's_Bader_charge_e": 1.33, "cell's_moment_μB": 0, "atoms_within_3.6_Å_of_the_guest_xyz": "N 2.08 0.53 -0.40; N -0.96 1.93 -0.48; O 1.00 1.54 1.73; Si 2.49 1.57 0.92; Si -2.08 2.29 0.77; Si -1.54 1.95 -2.06; O -0.27 -0.82 -3.15; Si 2.94 -0.46 -1.51; O -3.16 1.07 0.67; O -2.30 0.59 -2.47; Si -0.02 1.93 2.97"}}}}, "charges_with_no_value": {"+3": "In r²SCAN a hole lies in the film, or in a new bond between its anions, in most or all of the cells."}, "doubts": ["Some of these results are doubtful; see the notes after them."], "notes_on_the_results": {"doubts": ["No lower charge than the stablest was tried.", "At charge +1 in cell 2, in r²SCAN, r²SCAN+rVV10, PBEsol, HSE06 and DD-PBE0, much of the spin lies in the film, away from the guest."]}, "run_times": ["the guest's starting places, by geometry alone, 2 runs: 15 s each on 4 vCPUs (Intel Xeon).", "relaxations with a learned potential, and not DFT, 16 runs (111 atoms): 6 to 25 s each on one shared H100.", "relaxations at each charge, in r²SCAN at the searches' cutoff, in our DFT code, 2 runs (111 atoms): 3,147 to 4,117 s each on 8 vCPUs (Intel Xeon).", "single points in r²SCAN, then r²SCAN+rVV10, then PBEsol, with the search for lower states, in our DFT code, 8 runs (110 to 111 atoms): 59 to 189 s each on 8 vCPUs (AMD EPYC, AMD EPYC 9755).", "single points in HSE06, then DD-PBE0, with the search for lower states, in our DFT code, 2 runs (110 atoms): 13 s each on one H200.", "single points in HSE06, then DD-PBE0, with the search for lower states, in our DFT code, 6 runs (111 atoms): 14 to 27 s each on one H100.", "relaxations of the film with the guest taken out, in r²SCAN at the searches' cutoff, in our DFT code, 2 runs (110 atoms): 233 to 243 s each on 4 vCPUs (AMD EPYC 9755).", "single points in r²SCAN, with the search for lower states, in our DFT code (110 atoms): 80 s on 8 vCPUs (AMD EPYC 9755).", "the free atom in r²SCAN, in our DFT code (1 atoms): 185 s on 8 vCPUs (AMD EPYC).", "the free atom in r²SCAN+rVV10, in our DFT code (1 atoms): 380 s on 8 vCPUs (AMD EPYC).", "the free atom in PBEsol, in our DFT code (1 atoms): 100 s on 8 vCPUs (AMD EPYC).", "the free atom in HSE06, in our DFT code (1 atoms): 107 s on 8 vCPUs (AMD EPYC).", "the free atom in DD-PBE0, in our DFT code (1 atoms): 107 s on 8 vCPUs (Intel Xeon).", "the guest's own crystal, relaxed in r²SCAN, in our DFT code (4 atoms): 27 s on 8 vCPUs (AMD EPYC).", "the guest's own crystal, relaxed in r²SCAN+rVV10, in our DFT code (4 atoms): 42 s on 8 vCPUs (AMD EPYC).", "the guest's own crystal, relaxed in PBEsol, in our DFT code (4 atoms): 17 s on 8 vCPUs (AMD EPYC)."]}